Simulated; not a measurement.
{"formula": "AgInS2", "space_group": "I-42d", "property": "the gap's shift by zero-point motion and by warming, and its slope", "method": {"name": "the gap with temperature, starting from the crystal as relaxed in r²SCAN", "program": "VASP 6.6.1; our DFT code; the learned potential PET-OMAD", "settings": {"functional": "r2SCAN"}, "run_in": "r²SCAN", "in_general": "Second-order perturbation theory (Allen, Heine and Cardona, non-adiabatic) shifts the ground state's band edges by PBEsol's or r²SCAN's harmonic phonons, corrected for long polar waves. Thermal expansion comes from a learned potential, which relaxes the crystal itself, and its effect from the ground state's method. Anharmonicity, spin–orbit coupling and excitons are omitted. PBE's zero-point shifts mostly lie within 25% of measured ones (Miglio and others, 2020), and slopes are usually too gentle. A run that names no functional takes r²SCAN where the tool allows that for the crystal, and otherwise PBEsol. In our tests on 15 crystals, r²SCAN's zero-point shifts were 40% over measured ones at the median. PBEsol's shifts are ABINIT's or Quantum ESPRESSO 7.5's, with our own pseudopotentials. r²SCAN's are VASP's, from displaced supercells. Our scripts join the sums and work out α, the expansion, supercells' force constants and, outside ABINIT, the longest waves."}, "structure": {"cell": {"a": 5.897, "c": 11.328}, "sites": [["Ag", "4a", 0, 0, 0], ["In", "4b", 0, 0, 0.5], ["S", "8d", 0.2618, 0.25, 0.125]], "relaxed_in": "r²SCAN", "starting_structure": "a measured one from the Crystallography Open Database"}, "values": {"zero-point_shift_of_the_gap_with_r²SCAN's_phonons_in_meV": null, "shift_of_the_gap_at_300_K_from_the_static_crystal's_with_r²SCAN's_phonons_in_meV": null, "change_of_the_gap_with_temperature_near_300_K_with_r²SCAN's_phonons_in_meV/K": null, "change_of_the_gap_with_temperature_near_300_K_at_a_fixed_lattice_with_r²SCAN's_phonons_in_meV/K": -0.042, "zero-point_shift_of_the_gap_at_a_fixed_lattice_with_r²SCAN's_phonons_in_meV": -62, "shift_of_the_gap_at_300_K_at_a_fixed_lattice_with_r²SCAN's_phonons_in_meV": -51, "band_gap_at_300_K_with_r²SCAN's_phonons_in_eV": null, "Fröhlich_coupling_α_of_the_more_strongly_coupled_carrier_with_r²SCAN's_phonons": 0.8}, "notes_on_the_results": {"notes": ["The gap with temperature, by the non-adiabatic theory of Allen, Heine and Cardona in VASP, with r²SCAN's electrons and harmonic phonons in the ground state's own cell. Between the ground state's band edges this calculation has a gap of 0.80 eV.", "At a fixed lattice, zero-point motion moves the valence edge (at Γ) by +33 meV and the conduction edge (at Γ) by −29, and so the gap by −62. At 300 K these are +10, −41 and −51 meV.", "For comparison, the long-range field of polar phonons alone would bind a hole by 26 meV (α = 0.77, with ⟨√m⟩² = 0.61 electron masses), and an electron by 12 meV (α = 0.36, with ⟨√m⟩² = 0.13 electron masses). That is Fröhlich's αħω, with ε∞ = 6.6, ε₀ = 9.8 and a mean polar phonon of 34 meV. The Born charges and ε∞ are by perturbation theory in our DFT code, with r²SCAN.", "The phonons' mean energy is 21 meV. The atoms' root mean square displacements along one axis at 0 and 300 K are, in pm: S 5.5 and 13.1; Ag 5.8 and 19.6; In 4.3 and 12.4.", "The thermal expansion is left out, since in the learned potential PET-OMAD, which relaxes the structure in place of DFT, some modes change so steeply with strain that the approximation fails by 300 K, as it does near a soft mode or in a very anharmonic crystal. Taken at face value it gives a mean linear coefficient of −1.8 × 10⁻⁶/K.", "Without the expansion there are no totals. At a fixed lattice, the gap changes by −0.042 meV/K near 300 K.", "The phonons were calculated in one supercell, of 64 atoms and with one wave vector for its electrons, and interpolated to a mesh of 16×16×16, with a correction for longer polar waves. Halving that mesh moves the shifts at 0 and 300 K by 11 and 1 meV, and the slope by 0.04 meV/K. The interpolation has the atoms' dipoles but not their quadrupoles, which overstates the piezoelectric coupling to sound, and can steepen the gap's fall by a few hundredths of a meV/K. Ag moves so far that anharmonicity, which is left out, probably matters at 300 K."]}, "run_times": {"this_calculation": ["Our DFT code, r²SCAN single point (8 atoms, 147 k-points): 8 s on 4 vCPUs (Intel Xeon).", "Our DFT code, r²SCAN DFPT permittivity and Born charges with their ground state (8 atoms, 147 k-points, 147-point k-mesh for the density and further k-points of its own for the field's response): 27 s on 16 vCPUs (AMD EPYC).", "The learned potential PET-OMAD, relaxation, and quasi-harmonic phonons in supercells (8-atom unit cell): 90 s on 4 vCPUs (AMD EPYC)."]}}